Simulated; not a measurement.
{"formula": "MoCr8", "space_group": "I4/mmm", "property": "Bader charges", "method": {"name": "r²SCAN, with Bader's analysis of the density", "program": "our DFT code", "known_error": "In our tests on over 100 crystals, our DFT code's and VASP's mean charges of an element differed by 0.01 e in the median, and by about 0.3 e at most, in perchlorates, where our DFT code's match a calculation with all the electrons."}, "notes": ["A Bader charge is not an oxidation state: in a salt it's usually smaller, and in an alloy it also counts how the atoms share the space.", "Our own script averages the atoms' charges, and gives any maximum of the density on a bond between two like atoms of a non-metal or metalloid to those atoms.", "Electrons between the atoms, as in an electride, count as an atom's unless the density has a maximum there.", "The remaining notes are on the crystal's structure and ground state.", "r²SCAN puts the magnetic metals Cr, Fe and Co too low in energy beside many of their compounds, so one that has been made can seem unstable, most of all where that element is among its competing phases.", "r²SCAN can give a metal moments that are too large, or that the real one lacks, and can choose the wrong order.", "r²SCAN's large moments on Cr made several metals' volumes over 5% too large in our tests."], "structure": {"cell": {"a": 8.939, "c": 2.983}, "sites": [["Mo", "2a", 0, 0, 0], ["Cr", "8h", 0.3325, 0.3325, 0], ["Cr", "8i", 0.3354, 0, 0]], "relaxed_in": "r²SCAN", "starting_structure": "a calculated one from the Alexandria database"}, "values": {"mean_charges_e": {"Mo": -0.42, "Cr": 0.05}, "mean_basin_volumes_Å3": {"Mo": 16.8, "Cr": 12.8}}, "ground_state": {"method": "r²SCAN", "program": "our DFT code", "energy_above_hull_meV_per_atom": 59, "magnetic_order": "antiferromagnetic"}, "run_times": {"this_property": ["Our DFT code, r²SCAN single point with Bader charges (18 atoms, 352 k-points, spin-polarised): 38 s on 16 vCPUs (AMD EPYC)."]}}